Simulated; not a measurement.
{"formula": "CaCu3Mn4O12", "space_group": "Im-3", "property": "orbital make-up of the electronic states", "method": {"name": "r²SCAN+U (U = 1.7 eV on Mn), with Löwdin's projections of the states", "program": "our DFT code", "known_error": "In our tests on eleven compounds of Cr to Ni, VASP's U, which acts on other orbitals than our DFT code's, gave the d states 1 to 9 points more of the valence edge, in one made the lowest empty state another band's, and moved the d states' centre up by up to 0.4 eV and the anion's p down by up to 0.6 in the five where those were compared, while another choice of orbitals often changes a share by 10 to 60% of itself."}, "notes": ["Our DFT code projects the states on free atoms' orbitals, made orthogonal by Löwdin's method, and our own script averages over energy, so counts and shares are approximate.", "A shell's centre is the mean energy of the middle 80% of its filled states, over all its element's atoms, and its marks are the means around their 10% and 90% points. Its count includes its share of the bonds, so a formally empty shell has one too.", "What a shell has below the lowest energy that is counted, as in the 2s bands of N, O and F, is left out, so its count can be short.", "Energies are from the valence-band top, and states are counted down to −12 eV. A shell may have gaps between its marks, so its centre is a mean and needn't be a level. Weight in a distant band can pull a mark far out, and the centre too.", "The U lowers the filled states of the shell that it acts on and raises the empty ones, so these figures depend on its size.", "The shares of the highest filled and the lowest empty state are means over any states that are degenerate with them. Those within 0.3 eV can differ, since a flatter band nearby can outweigh that state.", "The rest of the states lies in shells that aren't named, such as most elements' outer s, or in no orbital, as between the atoms. Most metals' empty p shells aren't projected on, so their neighbours' counts and shares take in part of that weight.", "The empty d shell of Ca is projected on for the shares, and not for the counts.", "The d shell of Ca is wide enough to take in part of the neighbours' states, so its weight in the filled states can be too high.", "The remaining notes are on the crystal's structure and ground state.", "r²SCAN binds monovalent Cu in oxides too weakly against divalent Cu and the metal, by about 0.1 eV for each Cu atom in our test against measurement. So it makes Cu₂O unstable against CuO and Cu, though the real one is stable.", "r²SCAN+U can choose the wrong magnetic order, or give one to a crystal that really has none."], "caution": "The crystal's structure or ground state is in some doubt; see the notes after the results.", "structure": {"cell": {"a": 7.2}, "sites": [["Ca", "2a", 0, 0, 0], ["Cu", "6b", 0, 0.5, 0.5], ["Mn", "8c", 0.25, 0.25, 0.25], ["O", "24g", 0, 0.1813, 0.302]], "relaxed_in": "r²SCAN+U (U = 1.7 eV on Mn)", "starting_structure": "a measured one from the Crystallography Open Database"}, "values": {"filled_shells": {"Cu 3d": {"electrons_per_atom": 9.2, "centre_eV": -2.31, "lower_mark_eV": -5.0, "upper_mark_eV": -0.9}, "Mn 3d": {"electrons_per_atom": 4.8, "centre_eV": -4.86, "lower_mark_eV": -6.9, "upper_mark_eV": -2.0}, "O 2p": {"electrons_per_atom": 5.0, "centre_eV": -3.91, "lower_mark_eV": -6.5, "upper_mark_eV": -1.2}}, "shares_within_0.3_eV_of_the_valence_band_top_percent": {"O 2p": 55, "Cu 3d": 34, "Mn 3d": 7, "the rest": 3}, "shares_within_0.3_eV_of_the_conduction_band_bottom_percent": {"Mn 3d": 58, "O 2p": 28, "Cu 3d": 3, "the rest": 11}, "shares_of_the_highest_filled_state_percent": {"O 2p": 62, "Cu 3d": 34, "Ca 3d": 1, "the rest": 3}, "shares_of_the_lowest_empty_state_percent": {"Mn 3d": 58, "O 2p": 23, "Cu 3d": 6, "the rest": 12}, "other_spins_edge_below_the_valence_band_top_eV": 0.55, "other_spins_edge_above_the_conduction_band_bottom_eV": 1.37, "top_and_bottom_have_opposite_spins": true}, "ground_state": {"method": "r²SCAN+U", "program": "our DFT code", "energy_above_hull_meV_per_atom": 1, "magnetic_order": "ferrimagnetic"}, "notes_on_the_results": {"notes": ["The remaining notes are on the crystal's structure and ground state.", "The electrons with a U may settle in several states, and this is the lowest that a search found in this cell.", "The crystal has moments on Cu, which has no U, and in our tests on such compounds so narrow a gap in r²SCAN+U was typically a seventh of HSE06's."]}, "run_times": {"this_property": ["Our DFT code, r²SCAN+U single point with density of states, 2 runs (20 atoms, 7×7×7 k-mesh, 11×11×11 k-mesh for the density of states, spin-polarised): 36 to 41 s each on 16 vCPUs (Intel Xeon).", "Of these, the runs added for the analysis of the shells used 11 vCPU-minutes.", "Of these, the runs added for the analysis of the band edges used 9.6 vCPU-minutes."]}}